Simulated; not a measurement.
{"formula": "NbPd4In", "space_group": "C2/m", "property": "optical response and colour of a metal", "method": {"name": "r²SCAN", "program": "dft", "known_error": "In our tests on 21 metals, its reflectance near 633 nm missed the measured one by 4 percentage points in the median, but by 19 to 28 in copper, TiN and AuAl₂, and in an earlier test by 38 in VN."}, "notes": ["The spectrum is that of independent particles, without local fields or spin–orbit coupling. The free electrons' damping isn't calculated, but taken as 0.1 eV. The transitions between bands are smeared by 0.1 eV, and their lifetimes, which would smooth peaks and dips, are left out.", "A reflectance is a flat surface's at normal incidence, and the colour is that of its mirror reflection in daylight. They and ε are means over polarisations. The film is free-standing and has that mean ε, and the sunlight is AM1.5G. The sphere is far smaller than the wavelength, and a value for a range is a mean over photon energy.", "The lowest plasmon is taken as the first energy at which ε₁ rises through zero with an ε₂ under 2, or under 5 if that zero is sharp."], "structure": {"cell": {"a": 9.405, "b": 2.947, "c": 7.589, "beta": 113.86}, "sites": [["Nb", "2a", 0, 0, 0], ["Pd", "4i", 0.3313, 0, 0.1627], ["Pd", "4i", 0.3383, 0, 0.6723], ["In", "2c", 0, 0, 0.5]], "relaxed_in": "r²SCAN", "starting_structure": "a calculated one from the Alexandria database"}, "values": {"unscreened_plasma_energy_of_free_electrons_eV": 4.47, "least_unscreened_plasma_energy_over_polarisations_eV": 3.59, "polarisation_of_plasmon_and_onset": "in the direction in which the crystal conducts best", "lowest_plasmon_eV": null, "interband_onset_eV": null, "reflectance_percent": {"450 nm": 58, "550 nm": 56, "633 nm": 56, "650 nm": 57}, "permittivity_at_633_nm": {"ε1": 2.1, "ε2": 25}, "interband_ε2": {"0.5 eV": 67, "0.75 eV": 44, "1 eV": 33, "1.25 eV": 26, "1.5 eV": 23, "2 eV": 25, "3 eV": 20, "5 eV": 6.7}, "colour_CIELAB": {"L*": 80, "a*": 1, "b*": -1, "C*": 1}, "sunlight_absorbed_by_an_opaque_piece_percent": 40, "daylight_through_a_10_nm_film_percent": 18, "width_of_hyperbolic_range_eV": 0.0, "absorption_of_a_small_sphere_in_water_um2_per_um3": {"400 to 700 nm": 11, "700 to 1350 nm": 5.0}, "mean_interband_ε2_from_800_to_2500_nm": 36}, "ground_state": {"method": "r²SCAN", "program": "dft", "energy_above_hull_meV_per_atom": 61, "magnetic_order": "none"}, "notes_on_the_results": {"notes": ["The free electrons' plasma energy is 4.47 eV (5.2 along b, 4.5 at 4° from c and 3.6 nearly perpendicular to the bc plane). The plasmon is given for light polarised in the direction in which the crystal conducts best. That polarisation's ε₁ first rises through zero at 1.48 eV, but with an ε₂ of 21 that is too damped to count as a plasmon. That polarisation has no plasmon up to 24 eV.", "For light polarised in the direction in which the crystal conducts best, the ε₂ of the transitions between bands is already over 1 at 0.3 eV, the lowest energy that is looked at, so no onset is given.", "At 633 nm, by axis, ε is −0.77 + 25i along b, −0.13 + 25i at 44° from c and 7.2 + 26i at 21° from a. Depending on the polarisation, the reflectance runs from 54 to 58%, a contrast of 3 points by the unrounded values.", "The absorption of a small sphere of it in water has no strong, clear peak between 0.5 and 5 eV, but rises to 79 μm² per μm³ by 5 eV. The sphere's plasmon needs ε₁ near −3.5 and a small ε₂.", "From 1.80 eV to 2.77 eV, ε₁ is negative for one polarisation and positive for another, and that is the widest of several such stretches. But to count as hyperbolic it has to be larger in size than ε₂ in both, and no such range is 0.05 eV wide. Within that stretch it comes nearest at 2.55 eV, where ε is −3.8 + 23i at 8° from c and 4.3 + 26i nearly perpendicular to the bc plane."]}, "run_times": {"this_property": ["r²SCAN single point with independent-particle optics (6 atoms, 675 k-points, 106 bands, k·p interpolation between the k-points): 2.3 min on 4 vCPUs (AMD EPYC)."]}}